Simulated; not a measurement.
{"step": "CHC(O)O* → CO2* + CH*", "face": "Ru(10-11)", "about": "Part of a network of reactions for the thermal atomic layer deposition of Ru on itself. The slab was cut from the crystal at rev-vdW-DF2's lattice (a = 2.711, c = 4.276 Å), and is 6.5 Å thick, with its lowest 50% of atoms held. In rev-vdW-DF2 its surface energy is 10% above that of the lowest face that was tried, (0001). In rev-vdW-DF2's tests of this slab with Cl, CO and an adatom, a finer k-mesh than the energies' moved an energy of adsorption by up to 0.02 eV (1.0%), a wider cell (where the site was the same) by 0.008 eV (0.4%), and more held layers by 0.09 eV (4.8%), where the percentages are of those energies' mean size.", "method": "Plane-wave PAW DFT in our DFT code. rev-vdW-DF2 made the structures and vibrations, from starts that learned potentials proposed, and r²SCAN+rVV10, optB88-vdW and RPBE are single points on those structures. optB88-vdW is close kin to rev-vdW-DF2, so their agreement shows little, and RPBE has no dispersion, so it binds large fragments too weakly. A star marks what is adsorbed. Each fragment is alone in its cell on a clean face, where a film that grows is crowded and rough. Energies are electronic, with no zero-point energy unless they say so. The slab is Ru56, with its lowest 28 atoms held, in a cell of 0.93 nm² by 22.5 Å, with a dipole correction. Its k-mesh is 2×2 shifted for structures and 3×3 for energies, which are extrapolated from a Gaussian smearing of 0.2 eV. Each energy had a search for lower electronic states. rev-vdW-DF2's also tested for a magnet, and the other methods have spin only where it found one. Wavenumbers are with the slab held still, so by the reduced mass the stretch of a bond to one of its atoms is too low, by up to about half where that atom is much the lighter. Reactants and products are each at their lowest found, and apart, from runs that aren't among those timed here. Atoms count as bonded within 1.22 times the sum of their covalent radii plus 0.1 Å, and hollows of different stacking aren't told apart.", "search": "The learned potential PET-MAD began 18 scans and 40 guesses with the bonds half made, and refined the lowest, which it also tried at 24 other places. Another learned potential climbed from 32 copies of the lowest tops. DFT tried 4 of the lowest paths, and a lower one may exist. Moves between sites and conformers are taken to be faster than the step. One calculator jumped between all these structures, which is the likely cause of any warning on its trajectory's energy.", "known_errors": ["Against 15 barriers of small molecules on Ru, Rh, Ir and NiAl, derived from measurements (three are those of functionals that match molecular beams, one of them RPBE), the mean absolute error was 0.41 eV (46% of the mean size) in rev-vdW-DF2, 0.50 (55%) in r²SCAN+rVV10, 0.35 (39%) in optB88-vdW and 0.16 (18%) in RPBE. On average rev-vdW-DF2 put the 7 from the gas 0.56 eV (77%) too low, the 5 splittings on the surface 0.29 eV (31%) too low and the 3 recombinations 0.28 eV (22%) too high. In rev-vdW-DF2, 29 differences between them of over 0.2 eV (0.87 on average) were 58% off, and 86% had the right sign. So rev-vdW-DF2 missed our pass mark (0.2 eV and 25%, with differences under 50% off and 85% right in sign). RPBE met it. Trends between faces are barely tested. No measured case had a halogen, a precursor or a large ligand, or was on Mo or a silicide.", "A random 162 steps were searched again on PET-MAD alone, about three times as hard and from another seed. In rev-vdW-DF2 its top was over 0.1 eV lower (about 14% of a typical barrier) in 24, and that much higher in 11. Only 10 of the lower ones were converged saddles that lead to the products, and those were at most 0.5 eV lower.", "As a test of the program alone, VASP made r²SCAN+rVV10 single points on the same structures for 1099 steps of smaller fragments without spin. Its barriers differed from our DFT code's by a mean 0.004 eV (0.6% of their mean size), and by at most 0.03."], "outcome": "The top is a saddle that was converged on DFT's forces, with a negative curvature along its mode. DFT relaxations from its two sides gave the structures before and after it. Those could stop at 0.05 eV/Å, so either may be a shelf and no true minimum.", "top_above_the_reactants_eV": {"rev-vdW-DF2": 0.58, "r²SCAN+rVV10": 0.54, "optB88-vdW": 0.69, "RPBE": 0.8, "range": "0.26 eV, 40% of their mean size (0.15 eV without RPBE)"}, "reaction_energy_eV": {"rev-vdW-DF2": -1.01, "r²SCAN+rVV10": -1.2, "optB88-vdW": -0.84, "RPBE": -0.7, "range": "0.50 eV, 53% of their mean size (0.36 eV without RPBE)", "signs": "agree"}, "rates": {"about": "By transition-state theory, at kT/h over the highest in free energy of the top and the two sides, with no tunnelling, diffusion or count of equivalent paths. Where two fragments meet, a constant is per site, and is to be multiplied by both coverages. The adsorbate's atoms vibrate harmonically on a rigid slab, with imaginary modes and those under 50 cm⁻¹ raised to that, which understates the entropy of what is loosely bound.", "°C": [200, 300, 400], "forward": {"rev-vdW-DF2_zero_point_change_to_the_top_eV": -0.1, "rev-vdW-DF2_prefactor_over_the_top_at_300_°C_per_s": "4.9e+12", "log10_rate_constant_per_s": {"rev-vdW-DF2": [7.6, 8.5, 9.2], "r²SCAN+rVV10": [7.9, 8.8, 9.5], "optB88-vdW": [6.4, 7.5, 8.4], "RPBE": [5.2, 6.5, 7.5], "range": [2.7, 2.3, 2.0], "range_without_RPBE": [1.5, 1.3, 1.1]}}, "backward": {"rev-vdW-DF2_zero_point_change_to_the_top_eV": -0.01, "rev-vdW-DF2_prefactor_over_the_top_at_300_°C_per_s": "1.0e+13", "log10_rate_constant_per_s": {"rev-vdW-DF2": [-3.8, -0.8, 1.3], "r²SCAN+rVV10": [-5.5, -2.2, 0.1], "optB88-vdW": [-3.2, -0.3, 1.7], "RPBE": [-2.9, -0.1, 1.9], "range": [2.6, 2.1, 1.8], "range_without_RPBE": [2.3, 1.9, 1.6]}}}, "in_rev-vdW-DF2": {"apart": {"CHC(O)O*": "C to 2 Ru; O to 2 Ru", "CH*": "C to 4 Ru", "CO2*": "O to 1 Ru; C to 2 Ru; O to 2 Ru"}, "along_the_path": {"before": {"eV_against_the_top_on_the_structures_mesh": -0.54, "parting_C1–C3_Å": 1.48, "bonded": "C to 2 Ru; C to 1 Ru; O to 2 Ru; O to 1 Ru"}, "top": {"eV_against_the_top_on_the_structures_mesh": 0.0, "parting_C1–C3_Å": 1.85, "bonded": "C to 3 Ru; C to 2 Ru; O to 2 Ru; O to 1 Ru"}, "after": {"eV_against_the_top_on_the_structures_mesh": -1.13, "parting_C1–C3_Å": 2.82, "bonded": "C to 3 Ru; C to 2 Ru; O to 2 Ru; O to 1 Ru"}}, "at_the_top": {"bonds_to_the_slab_Å": {"C1–Ru(s)": [2.02, 2.04, 2.41], "C3–Ru(s)": [2.14, 2.53], "O4–Ru(s)": [2.09, 2.33], "O5–Ru(s)": [2.19]}, "own_bonds_Å": {"C1–H2": 1.1, "C1–C3": 1.85, "C3–O4": 1.34, "C3–O5": 1.28}, "bader_charge_e": -1.2, "bader_charges_e": {"C1": -0.49, "H2": 0.11, "C3": 1.27, "O4": -1.02, "O5": -1.06}, "work_function_eV": {"clean": 5.2, "with_it": 5.33}, "d_band_centre_of_the_bonded_atoms_when_clean_eV": -1.38, "largest_move_of_a_slab_atom_Å": 0.13, "wavenumbers_cm-1": "541i 138 173 242 274 332 391 458 586 616 680 844 967 1295 3001", "structure_Å": "C1 0.00 0.00 1.37; H2 0.15 -0.40 2.39; C3 -1.77 0.55 1.49; O4 -1.90 1.88 1.50; O5 -2.66 -0.19 2.04; Ru(s) -1.03 -0.29 -0.34; Ru(s) 1.19 1.06 0.10; Ru(s) 1.16 -1.64 0.04; Ru(s) -3.70 -0.35 0.12; Ru(s) -1.01 2.46 -0.29; Ru(s) -3.67 2.45 0.09"}}, "run_times": ["a search for a fragment's poses with the learned potential PET-MAD (61 atoms): 316 s on 16 vCPUs (AMD EPYC).", "a search for a step's saddles with the learned potential PET-MAD (61 atoms): 1,000 s on 16 vCPUs (Intel Xeon).", "rev-vdW-DF2 search for a saddle and its ends in our DFT code, with the learned potential PET-MAD choosing the steps, 2 runs (61 atoms): 258 to 886 s each on 16 vCPUs (AMD EPYC, Intel Xeon).", "rev-vdW-DF2 relaxation of a slab in our DFT code (56 atoms): 27 s on 16 vCPUs (AMD EPYC).", "rev-vdW-DF2 single point on a slab in our DFT code, with a search for lower electronic states, 3 runs (56 to 61 atoms): 19 to 654 s each on 16 vCPUs (AMD EPYC, Intel Xeon).", "r²SCAN+rVV10 single point on a slab in our DFT code, with a search for lower electronic states, 2 runs (56 to 61 atoms): 116 to 134 s each on 16 vCPUs (AMD EPYC).", "optB88-vdW single point on a slab in our DFT code, with a search for lower electronic states, 2 runs (56 to 61 atoms): 45 to 56 s each on 16 vCPUs (AMD EPYC).", "RPBE single point on a slab in our DFT code, with a search for lower electronic states, 2 runs (56 to 61 atoms): 65 to 96 s each on 16 vCPUs (Intel Xeon).", "searches for saddles and their ends with a learned potential, and not DFT (61 atoms): 23 s on one shared H100.", "rev-vdW-DF2 force constants of an adsorbate by finite differences in our DFT code (61 atoms): 319 s on 16 vCPUs (AMD EPYC)."]}